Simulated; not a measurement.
{"formula": "ZnIn6Ga", "space_group": "Amm2", "property": "relaxed structure and formation energy", "method": {"name": "r²SCAN", "program": "dft", "known_error": "On alloys and other crystals with few anions or none in our tests, it missed measured formation enthalpies by 0.05 eV per atom and volumes by 1.5% on average. Its competing phases and elements may have used any of our builds. Put on one zero, their energies agreed within 0.13 meV per atom in nine of ten, but about one magnetic run in fifty ended in another state."}, "notes": ["The hull is built from a list of measured and predicted phases of these elements, in the same method. Most of those were relaxed by a learned potential and then loosely by DFT, which in a few left the potential's cell as it was.", "The states at the Fermi level are averaged over about 0.1 eV.", "A label such as In1 counts that element's sites, in the structure's order.", "The formation energy is relative to hcp Zn, tetragonal In and α-Ga.", "Our list of phases has no other structure of this formula, so none was compared."], "structure": {"cell": {"a": 4.239, "b": 10.209, "c": 8.869}, "sites": [["Zn", "2a", 0, 0, 0], ["In", "2a", 0, 0, 0.4704], ["In", "2b", 0.5, 0, 0.7385], ["In", "4d", 0, 0.2393, 0.2327], ["In", "4e", 0.5, 0.228, 0.9826], ["Ga", "2b", 0.5, 0, 0.2132]], "relaxed_in": "r²SCAN", "before_relaxation": {"source": "a calculated one from the Alexandria database", "space_group": "Amm2", "cell": {"a": 4.397, "b": 10.051, "c": 8.996}, "sites": [["Zn", "2a", 0, 0, 0], ["In", "2a", 0, 0, 0.4732], ["In", "2b", 0.5, 0, 0.7446], ["In", "4d", 0, 0.2425, 0.2317], ["In", "4e", 0.5, 0.2393, 0.9827], ["Ga", "2b", 0.5, 0, 0.2188]]}}, "values": {"formation_energy_eV_per_atom": 0.081, "energy_above_hull_meV_per_atom": 95, "cohesive_energy_eV_per_atom": 2.26, "band_gap_eV": 0.0, "states_at_fermi_level_per_eV_per_atom": 0.41, "unenhanced_sommerfeld_coefficient_mJ_per_K2_per_mol_of_atoms": 0.97, "density_g_per_cm3": 7.13, "volume_Å3_per_atom": 23.99, "magnetic_order": "none", "dimensions_of_bonding": 3, "is_polar": true, "nearest_neighbours_Å": {"Zn–Ga": 2.84, "In–In": 3.07, "In–Ga": 3.1, "Zn–In": 3.14}, "neighbours": {"Zn": "2 Ga at 2.84 Å (97° apart) and 8 In (2 at 3.14, 4 at 3.15 and 2 at 3.20 Å)", "In1": "2 Ga at 3.11 Å and 10 In at 3.19 to 3.54 Å [distorted cuboctahedron]", "In2": "2 Zn at 3.14 Å and 10 In at 3.18 to 3.59 Å [cuboctahedron]", "In3": "8 In at 3.07 to 3.54 Å, 1 Zn at 3.20 Å and 2 Ga at 3.24 Å", "In4": "8 In at 3.07 to 3.59 Å, 1 Ga at 3.10 Å and 2 Zn at 3.15 Å", "Ga": "2 Zn at 2.84 Å and 8 In (2 at 3.10, 2 at 3.11 and 4 at 3.24 Å)"}, "lowest_mixture_of_other_formulas": [{"formula": "In", "space_group": "Cmce", "share_of_atoms": 0.75, "formation_energy_eV_per_atom": -0.019, "lies_below_the_elements_reference": true, "structure_is_by_analogy": true}, {"formula": "Ga", "share_of_atoms": 0.125}, {"formula": "Zn", "share_of_atoms": 0.125}], "energy_above_that_mixture_meV_per_atom": 95}, "notes_on_the_results": {"notes": ["DFT reaches this structure both by itself and after a learned potential has taken the relaxation's first steps. No distortion of lower symmetry was looked for, except any that an order of spins or orbitals brings, so the crystal may be unstable against one.", "No moments survive from a start with parallel spins."]}, "run_times": {"relaxation_and_ground_state": ["The learned potential PET-MAD, first guess at the structure, which DFT may not use (8 atoms): 12 s on 4 vCPUs (AMD EPYC).", "r²SCAN single point, 5 runs (8 atoms): from 12 s (168 k-points, light settings) to 29 s (480 k-points) on 4 vCPUs (AMD EPYC), summing to 96 s.", "r²SCAN relaxation, 4 runs (8 atoms): from 10 s (216 k-points, 2 steps) to 39 s (480 k-points, 11 steps) on 16 vCPUs (AMD EPYC), summing to 1.8 min.", "r²SCAN relaxation, 2 runs (8 atoms, 72 k-points): 11 s (2 steps) and 35 s (16 steps) on 4 vCPUs (AMD EPYC).", "r²SCAN single point with band energies (8 atoms, 252 k-points, bands at 202 k-points): 13 s on 16 vCPUs (AMD EPYC).", "Together these used 42 vCPU-minutes."]}}